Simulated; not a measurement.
{"material": "amorphous AlNbO₄ on monolayer WS₂", "family": "amorphous insulators on monolayer channels", "design": {"channel": "WS2", "host": "Al", "guest": "Nb", "share": 0.5, "nitrogen": 0}, "what": "one periodic stack of amorphous AlNbO₄ and monolayer WS₂, with two interfaces", "formula": "Al20Nb20W12H8O84S24", "method": "A stack is periodic, with one perfect trigonal prismatic sheet of 12 formula units between the two faces of a film of the insulator. The film was melted and quenched alone by the learned potential PET-MAD, with every mass set to 25 u, and four hydrogens on each face, which extra anions balance (two H₂O in an oxide). Restraints kept it within 21 Å, the anions apart, and each hydrogen on an anion near its face. That potential, with D3's dispersion, laid the sheet on the film and set the stack's height. Then r²SCAN+rVV10 relaxed its atoms for up to about eight steps at Γ, and r²SCAN at one other k-point lined up the sheet and the film's middle by the potentials at their atoms. The insulator's edges are medians over 6 cells of the glass alone, which PET-MAD quenched and r²SCAN relaxed. They are from PBE0 with 1/ε∞ of exact exchange, in one snapshot of PET-MAD's zero-point and 300 K vibrations. The sheet is cut from the 2H crystal, as r²SCAN+rVV10 relaxes that. Its edges are the free sheet's in HSE06, each moved as spin–orbit coupling moves r²SCAN's. The code is our DFT code, but for the crystal, the spin–orbit shifts and the glass's ε∞, which are VASP's.", "check_against_measurements": {"summary": "This method failed its check, against 20 barriers for holes by photoemission on MoS₂ and WS₂ of one or more layers. A change of insulator was 1.31 eV off (root mean square), where 0.5 was allowed and predicting no change gives 1.28. The values were 1.0 eV off, and the worst, one each of TiO₂ and ZnO, 2.5 eV. Three changes of channel on silica were 0.95 eV off, against 0.57. Six conduction edges by internal photoemission were from 0.4 eV too low to 1.4 eV too high. These figures are from before hydrogen was tethered to the anions in the melt. The channel's gap, which the barrier for electrons subtracts, is unchecked, as are the density, the permittivity and the bonds.", "properties": {}}, "caveats": ["The barriers rest on the dipoles of the film's faces, which the potential and the assumed amount of hydrogen set, and the standard errors leave that out. The potential feels no long-range field, and nothing keeps a film unpolarised. So a stack's barriers are for the film's middle, between faces whose own can differ by 2 eV. An insulator that is grown on a sheet may meet it quite differently, and its screening of the sheet's gap isn't included.", "A stack has a gap if r²SCAN gives it over 0.3 eV at its one k-point. The others are averaged in, and the mean is unsound if they are the majority.", "By our own rule, a cell is partly crystallised if its cations' strongest Bragg peak is over half a perfect crystal's. Glassy ones have 0.15 to 0.4 of it, and some lie between.", "The hybrid's gaps of these glasses can miss those of real films by about 2 eV either way. Silica's is 9.9 eV against a measured 8.9 (Afanas'ev and Stesmans, 2000).", "The quick quench leaves defects in some films, such as molecules of water, or silicon with under four anions."], "against_photoemission": "This very pair wasn't compared. In the check's Al₂O₃ on monolayer WS₂, the barrier for holes is 0.32 eV above one group's measured value. This design may miss by another amount.", "this_stack": {"electron_barrier_ev": 0.877, "hole_barrier_ev": 2.898, "r2scan_gap_at_one_k_point_ev": 2.245}, "mean_of_all_stacks": {"electron_barrier_ev": 0.404, "hole_barrier_ev": 3.374, "percent_with_a_gap": 100.0}, "partly_crystallised": false, "strongest_bragg_peak_of_the_cations": 0.225, "closest_pair_across_without_hydrogen": {"atoms": "S–O", "angstrom": 3.2}, "hydrogens_on_no_anion": 0, "oxygens_with_two_or_more_hydrogens": 0, "quench_ps": 14.4, "structure_from_learned_potential": {"lattice_angstrom": [[10.97, 0.0, 0.0], [-5.485, 9.5, 0.0], [0.0, 0.0, 27.277]], "sites_fractional": [["W", 0.1678, 0.6818, 0.0489], ["S", 0.8336, 0.35, 0.9925], ["S", 0.8342, 0.3491, 0.1063], ["W", 0.335, 0.0155, 0.0492], ["S", 0.0015, 0.6827, 0.9917], ["S", 0.0021, 0.683, 0.1064], ["W", 0.1693, 0.1829, 0.0493], ["S", 0.8358, 0.8499, 0.9918], ["S", 0.835, 0.8493, 0.1061], ["W", 0.3345, 0.5152, 0.0489], ["S", 0.0025, 0.1818, 0.9926], ["S", 0.0013, 0.1827, 0.1062], ["W", 0.5011, 0.8485, 0.0491], ["S", 0.1672, 0.5145, 0.9915], ["S", 0.1676, 0.5153, 0.1062], ["W", 0.5013, 0.3491, 0.0492], ["S", 0.1688, 0.0165, 0.9921], ["S", 0.1685, 0.0162, 0.1066], ["W", 0.6683, 0.6825, 0.0487], ["S", 0.3352, 0.3486, 0.9918], ["S", 0.3346, 0.3495, 0.1063], ["W", 0.8343, 0.0154, 0.0491], ["S", 0.5013, 0.6821, 0.9915], ["S", 0.5015, 0.6818, 0.1061], ["W", 0.6674, 0.1819, 0.0492], ["S", 0.3348, 0.849, 0.9917], ["S", 0.3346, 0.8484, 0.1063], ["W", 0.835, 0.5169, 0.0493], ["S", 0.5012, 0.1824, 0.9919], ["S", 0.5016, 0.1829, 0.1065], ["W", 0.0021, 0.8491, 0.0491], ["S", 0.6678, 0.5153, 0.9917], ["S", 0.6683, 0.5167, 0.1059], ["W", 0.0013, 0.3494, 0.0492], ["S", 0.6682, 0.0158, 0.992], ["S", 0.668, 0.0158, 0.1064], ["Nb", 0.1972, 0.519, 0.6035], ["O", 0.3484, 0.5084, 0.3617], ["O", 0.5251, 0.0441, 0.3859], ["O", 0.0103, 0.0631, 0.4218], ["O", 0.6469, 0.9583, 0.662], ["O", 0.5187, 0.8274, 0.4613], ["O", 0.9806, 0.9482, 0.7094], ["Al", 0.424, 0.3808, 0.4416], ["Al", 0.8869, 0.7863, 0.68], ["O", 0.182, 0.0051, 0.4584], ["Nb", 0.9365, 0.7546, 0.3283], ["Al", 0.7901, 0.2892, 0.8619], ["Al", 0.9649, 0.202, 0.4063], ["O", 0.6049, 0.9248, 0.572], ["O", 0.1934, 0.7472, 0.4963], ["O", 0.7606, 0.1756, 0.8104], ["O", 0.7337, 0.622, 0.6901], ["O", 0.8017, 0.5972, 0.2881], ["O", 0.0978, 0.1991, 0.5139], ["Al", 0.4934, 0.958, 0.3301], ["Nb", 0.4562, 0.9125, 0.6214], ["O", 0.6202, 0.7136, 0.5354], ["O", 0.6289, 0.0288, 0.2879], ["O", 0.7862, 0.0686, 0.4], ["Nb", 0.0827, 0.5352, 0.8075], ["O", 0.1372, 0.9776, 0.8757], ["O", 0.5492, 0.5667, 0.6256], ["O", 0.6123, 0.241, 0.8563], ["Nb", 0.5151, 0.2305, 0.6916], ["O", 0.9196, 0.4573, 0.8463], ["O", 0.765, 0.3008, 0.2515], ["O", 0.1505, 0.2028, 0.7106], ["Nb", 0.6137, 0.0866, 0.4475], ["O", 0.0508, 0.3606, 0.7852], ["O", 0.0325, 0.3522, 0.4446], ["O", 0.0572, 0.2705, 0.3508], ["O", 0.8019, 0.863, 0.4665], ["O", 0.4159, 0.301, 0.4992], ["Nb", 0.2601, 0.9283, 0.5122], ["Nb", 0.7497, 0.462, 0.4195], ["O", 0.1776, 0.8845, 0.7474], ["O", 0.3132, 0.1218, 0.6874], ["O", 0.5068, 0.6825, 0.7227], ["Nb", 0.2115, 0.7575, 0.3627], ["O", 0.0583, 0.8632, 0.278], ["O", 0.8776, 0.8742, 0.3497], ["Nb", 0.7193, 0.3998, 0.2967], ["Al", 0.6919, 0.5309, 0.6307], ["Al", 0.2888, 0.2892, 0.6681], ["O", 0.2795, 0.2567, 0.407], ["O", 0.3814, 0.6843, 0.5996], ["O", 0.8603, 0.6328, 0.3871], ["O", 0.2192, 0.2752, 0.8827], ["Al", 0.7981, 0.9092, 0.4019], ["O", 0.2923, 0.345, 0.2747], ["O", 0.0956, 0.4872, 0.5427], ["O", 0.9315, 0.5301, 0.464], ["Nb", 0.7893, 0.6935, 0.5209], ["O", 0.4525, 0.3892, 0.6996], ["O", 0.9976, 0.5757, 0.7461], ["O", 0.5272, 0.3168, 0.2969], ["O", 0.9292, 0.1335, 0.6357], ["O", 0.2136, 0.392, 0.6419], ["O", 0.2224, 0.552, 0.8548], ["O", 0.7046, 0.2789, 0.4489], ["O", 0.0219, 0.7536, 0.6671], ["O", 0.51, 0.3795, 0.1987], ["O", 0.3912, 0.9795, 0.831], ["Al", 0.9786, 0.1047, 0.6935], ["O", 0.2188, 0.6422, 0.4172], ["O", 0.8088, 0.834, 0.6325], ["O", 0.4215, 0.5371, 0.4523], ["O", 0.5677, 0.4116, 0.4047], ["O", 0.3277, 0.4598, 0.5528], ["O", 0.0703, 0.6404, 0.3257], ["O", 0.8559, 0.2088, 0.9009], ["O", 0.8632, 0.9658, 0.5466], ["O", 0.7711, 0.3718, 0.3571], ["Nb", 0.0888, 0.527, 0.4736], ["O", 0.3363, 0.2569, 0.6082], ["O", 0.2126, 0.1144, 0.3344], ["Nb", 0.0183, 0.0083, 0.4948], ["Al", 0.9162, 0.1879, 0.7904], ["Nb", 0.2445, 0.3272, 0.3413], ["O", 0.4754, 0.217, 0.7665], ["Al", 0.5487, 0.5747, 0.6934], ["Al", 0.4804, 0.6086, 0.5751], ["Nb", 0.4517, 0.6849, 0.4107], ["O", 0.1222, 0.5844, 0.6497], ["O", 0.544, 0.943, 0.7612], ["Al", 0.6777, 0.0445, 0.7183], ["Al", 0.4237, 0.7735, 0.7366], ["O", 0.2529, 0.6776, 0.7605], ["Nb", 0.1979, 0.9118, 0.8228], ["O", 0.6442, 0.3628, 0.6482], ["O", 0.6501, 0.1882, 0.7249], ["O", 0.7881, 0.6013, 0.5777], ["O", 0.4401, 0.0311, 0.4857], ["O", 0.5039, 0.088, 0.6431], ["Al", 0.1674, 0.0434, 0.7295], ["Nb", 0.1316, 0.7065, 0.7059], ["O", 0.7252, 0.0635, 0.4933], ["Al", 0.6632, 0.8844, 0.5065], ["Al", 0.2246, 0.0024, 0.2917], ["Al", 0.4108, 0.3034, 0.2495], ["Al", 0.1715, 0.0616, 0.3977], ["O", 0.6287, 0.7595, 0.3869], ["Al", 0.1307, 0.1234, 0.8501], ["O", 0.1782, 0.0414, 0.545], ["O", 0.3546, 0.8178, 0.681], ["Nb", 0.2811, 0.2625, 0.5457], ["O", 0.7114, 0.5508, 0.4781], ["O", 0.1254, 0.87, 0.3771], ["O", 0.3251, 0.9271, 0.3114], ["O", 0.1719, 0.0759, 0.793], ["O", 0.9574, 0.1002, 0.8377], ["Nb", 0.5551, 0.1294, 0.7994], ["Nb", 0.7835, 0.9724, 0.6078], ["O", 0.3106, 0.1138, 0.2392], ["O", 0.8549, 0.1013, 0.7341], ["O", 0.403, 0.7792, 0.3525], ["O", 0.1075, 0.7261, 0.835], ["O", 0.3239, 0.9052, 0.5771], ["O", 0.9821, 0.813, 0.5125], ["H", 0.7192, 0.198, 0.2576], ["H", 0.7142, 0.0335, 0.2993], ["H", 0.5382, 0.4721, 0.187], ["H", 0.3088, 0.0757, 0.2073], ["H", 0.9183, 0.125, 0.867], ["H", 0.2773, 0.638, 0.8727], ["H", 0.2287, 0.3634, 0.8721], ["H", 0.9308, 0.2669, 0.9229]]}, "structure_after_r2scan": {"lattice_angstrom": [[10.97, 0.0, 0.0], [-5.485, 9.5, 0.0], [0.0, 0.0, 27.277]], "sites_fractional": [["W", 0.1912, 0.7176, 0.0603], ["S", 0.8579, 0.3848, 0.0029], ["S", 0.858, 0.3843, 0.1179], ["W", 0.3584, 0.0509, 0.0601], ["S", 0.0249, 0.7178, 0.0026], ["S", 0.0249, 0.7178, 0.1179], ["W", 0.1917, 0.218, 0.0604], ["S", 0.8582, 0.8847, 0.0026], ["S", 0.858, 0.8844, 0.1178], ["W", 0.358, 0.5508, 0.0604], ["S", 0.0252, 0.2175, 0.003], ["S", 0.0246, 0.2177, 0.1179], ["W", 0.5246, 0.8843, 0.0606], ["S", 0.1915, 0.5509, 0.0028], ["S", 0.1912, 0.551, 0.1179], ["W", 0.5244, 0.3839, 0.0602], ["S", 0.1914, 0.0513, 0.0027], ["S", 0.1916, 0.0507, 0.1176], ["W", 0.6913, 0.7183, 0.0602], ["S", 0.358, 0.3843, 0.0027], ["S", 0.3581, 0.3841, 0.118], ["W", 0.8578, 0.051, 0.0604], ["S", 0.5243, 0.7177, 0.0028], ["S", 0.5248, 0.7176, 0.118], ["W", 0.6913, 0.2174, 0.0603], ["S", 0.3582, 0.8841, 0.0027], ["S", 0.3578, 0.8843, 0.1179], ["W", 0.8587, 0.5514, 0.0603], ["S", 0.5249, 0.2176, 0.0025], ["S", 0.5247, 0.2172, 0.1177], ["W", 0.0244, 0.884, 0.0602], ["S", 0.6915, 0.5511, 0.0028], ["S", 0.6917, 0.5518, 0.1173], ["W", 0.0247, 0.3844, 0.0604], ["S", 0.6906, 0.0502, 0.0029], ["S", 0.6915, 0.0512, 0.1181], ["Nb", 0.192, 0.507, 0.5999], ["O", 0.3413, 0.4974, 0.3587], ["O", 0.5179, 0.0269, 0.381], ["O", 0.0043, 0.0549, 0.4191], ["O", 0.6411, 0.9461, 0.6594], ["O", 0.5138, 0.8194, 0.4575], ["O", 0.9763, 0.9387, 0.7057], ["Al", 0.4163, 0.3731, 0.4378], ["Al", 0.8842, 0.7774, 0.6759], ["O", 0.1746, 0.997, 0.4552], ["Nb", 0.9251, 0.7412, 0.3237], ["Al", 0.7797, 0.2774, 0.8607], ["Al", 0.9562, 0.1919, 0.4032], ["O", 0.5987, 0.916, 0.569], ["O", 0.184, 0.7405, 0.4919], ["O", 0.7519, 0.1596, 0.8106], ["O", 0.73, 0.6143, 0.6866], ["O", 0.7851, 0.5877, 0.2857], ["O", 0.0934, 0.1919, 0.5114], ["Al", 0.4837, 0.9431, 0.3247], ["Nb", 0.4506, 0.901, 0.618], ["O", 0.6169, 0.7065, 0.5329], ["O", 0.6157, 0.0085, 0.2809], ["O", 0.7779, 0.0562, 0.3974], ["Nb", 0.0708, 0.5256, 0.8041], ["O", 0.1388, 0.9735, 0.8734], ["O", 0.5444, 0.5553, 0.6227], ["O", 0.6024, 0.2307, 0.8526], ["Nb", 0.5109, 0.2182, 0.6888], ["O", 0.9088, 0.4441, 0.8429], ["O", 0.7398, 0.279, 0.248], ["O", 0.1464, 0.1944, 0.7077], ["Nb", 0.6072, 0.0743, 0.4424], ["O", 0.0392, 0.3514, 0.7807], ["O", 0.0275, 0.342, 0.4416], ["O", 0.0477, 0.2607, 0.3476], ["O", 0.7953, 0.8549, 0.4634], ["O", 0.4096, 0.2925, 0.4953], ["Nb", 0.2546, 0.9215, 0.5082], ["Nb", 0.7444, 0.4533, 0.4138], ["O", 0.1738, 0.8761, 0.7435], ["O", 0.3073, 0.1128, 0.6835], ["O", 0.4986, 0.6704, 0.7188], ["Nb", 0.2037, 0.75, 0.3594], ["O", 0.0498, 0.853, 0.2744], ["O", 0.87, 0.8636, 0.3466], ["Nb", 0.6893, 0.3842, 0.2883], ["Al", 0.6868, 0.5192, 0.6279], ["Al", 0.2853, 0.2773, 0.6649], ["O", 0.2737, 0.2471, 0.4028], ["O", 0.377, 0.6737, 0.5981], ["O", 0.8615, 0.6279, 0.3842], ["O", 0.2302, 0.2732, 0.8777], ["Al", 0.7895, 0.8965, 0.3984], ["O", 0.2831, 0.3368, 0.2712], ["O", 0.0917, 0.481, 0.5393], ["O", 0.9245, 0.5168, 0.4593], ["Nb", 0.7838, 0.6834, 0.518], ["O", 0.4485, 0.379, 0.6967], ["O", 0.9905, 0.5675, 0.7422], ["O", 0.498, 0.2793, 0.3023], ["O", 0.9208, 0.1218, 0.6343], ["O", 0.2046, 0.3732, 0.6358], ["O", 0.2112, 0.5475, 0.8515], ["O", 0.6996, 0.2678, 0.4404], ["O", 0.0186, 0.7441, 0.6625], ["O", 0.5574, 0.4018, 0.2216], ["O", 0.3831, 0.9632, 0.8272], ["Al", 0.9733, 0.0961, 0.692], ["O", 0.213, 0.6337, 0.4139], ["O", 0.8068, 0.8249, 0.6279], ["O", 0.4126, 0.5286, 0.4492], ["O", 0.5626, 0.4089, 0.4018], ["O", 0.3252, 0.4534, 0.5491], ["O", 0.0622, 0.6346, 0.3221], ["O", 0.8461, 0.208, 0.9038], ["O", 0.8568, 0.9632, 0.5429], ["O", 0.7579, 0.3731, 0.3483], ["Nb", 0.0831, 0.5172, 0.4699], ["O", 0.3412, 0.2522, 0.6047], ["O", 0.1984, 0.1034, 0.3305], ["Nb", 0.0121, 0.0025, 0.4918], ["Al", 0.9091, 0.1783, 0.7893], ["Nb", 0.2343, 0.3161, 0.338], ["O", 0.4632, 0.198, 0.7627], ["Al", 0.5442, 0.5642, 0.6904], ["Al", 0.477, 0.6003, 0.5727], ["Nb", 0.4424, 0.6748, 0.4068], ["O", 0.1208, 0.5726, 0.6472], ["O", 0.5387, 0.9302, 0.7583], ["Al", 0.6725, 0.0325, 0.716], ["Al", 0.4167, 0.7622, 0.7335], ["O", 0.2462, 0.6675, 0.7575], ["Nb", 0.1898, 0.902, 0.8197], ["O", 0.6436, 0.3531, 0.6469], ["O", 0.6466, 0.1775, 0.7228], ["O", 0.7798, 0.5872, 0.5742], ["O", 0.4329, 0.0216, 0.4804], ["O", 0.4992, 0.0772, 0.6405], ["Al", 0.1629, 0.0339, 0.7264], ["Nb", 0.1278, 0.6985, 0.7026], ["O", 0.7166, 0.056, 0.4902], ["Al", 0.6579, 0.8769, 0.5031], ["Al", 0.2155, 0.9928, 0.2882], ["Al", 0.4022, 0.2893, 0.2517], ["Al", 0.1637, 0.0514, 0.3941], ["O", 0.6198, 0.7483, 0.3832], ["Al", 0.1314, 0.1184, 0.8478], ["O", 0.1757, 0.0361, 0.5422], ["O", 0.3489, 0.808, 0.6781], ["Nb", 0.279, 0.2554, 0.5432], ["O", 0.7107, 0.5446, 0.4741], ["O", 0.1216, 0.8641, 0.3743], ["O", 0.3166, 0.918, 0.3077], ["O", 0.161, 0.0629, 0.7901], ["O", 0.9583, 0.1, 0.8379], ["Nb", 0.5466, 0.1153, 0.7971], ["Nb", 0.7776, 0.9628, 0.6051], ["O", 0.2997, 0.1052, 0.235], ["O", 0.8485, 0.0883, 0.7333], ["O", 0.3923, 0.7654, 0.3478], ["O", 0.0885, 0.7154, 0.8291], ["O", 0.3212, 0.8956, 0.5732], ["O", 0.9763, 0.8091, 0.5106], ["H", 0.6965, 0.1763, 0.2549], ["H", 0.7004, 0.0077, 0.2896], ["H", 0.5806, 0.4623, 0.1935], ["H", 0.258, 0.0739, 0.2028], ["H", 0.918, 0.1204, 0.8674], ["H", 0.2936, 0.6346, 0.8602], ["H", 0.2321, 0.3592, 0.869], ["H", 0.9243, 0.2714, 0.924]]}, "definitions": "The barrier for holes is the channel's valence edge less the insulator's, and that for electrons is the insulator's conduction edge less the channel's. By our own rule, the glass's valence edge passes over one filled level for every 20 anions, which in oxides usually puts it 0.2 to 0.7 eV under the highest, and with nitrogen can put it further. Its conduction edge passes over up to as many empty levels that are spread over fewer than ten atoms.", "run_times": ["r²SCAN and HSE06 on the channel in our DFT code, 2 runs (3 to 12 atoms): 22 to 28 s each on 16 vCPUs (AMD EPYC, Intel Xeon).", "melt, quench and vibrations of the glass with PET-MAD, 6 runs (108 atoms): 1,263 to 2,820 s each on 4 vCPUs (AMD EPYC, Intel Xeon).", "r²SCAN relaxation of the glass in our DFT code, 6 runs (108 atoms): 169 to 514 s each on 16 vCPUs (AMD EPYC, Intel Xeon).", "levels of the glass in our DFT code, once with HSE06 and twice with dielectric-dependent PBE0, 6 runs (108 atoms): 266 to 486 s each on 16 vCPUs (AMD EPYC, Intel Xeon).", "melt and quench of the film with PET-MAD, 16 runs (132 atoms): 2,175 to 5,385 s each on 4 vCPUs (AMD EPYC).", "relaxation of the sheet on the film with PET-MAD and D3, 16 runs (168 atoms): 297 to 723 s each on 4 vCPUs (AMD EPYC, Intel Xeon).", "r²SCAN+rVV10 relaxation of the stack in our DFT code, 16 runs (168 atoms): 68 to 136 s each on 16 vCPUs (AMD EPYC, Intel Xeon)."]}